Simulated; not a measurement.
{"formula": "BaTi4(PO4)6", "space_group": "R-3", "property": "effective masses", "method": {"name": "r²SCAN without spin–orbit coupling or phonons, as the bare bands' conductivity masses, averaged over each edge's carriers at 300 K", "program": "The DFT code and BoltzTraP2 26.3.1"}, "notes": ["A carrier's mass is the harmonic mean over directions.", "The distance to the next band is the least at one k-point, among the states within 0.1 eV of the edge.", "Coordinates of k are in the reciprocal axes of the conventional cell.", "The remaining notes are on the crystal's structure and ground state.", "In a wide-gap oxide of Ti, V, Nb, Ta, Mo or W, the gap in r²SCAN is typically 0 to 15% below the measured edge of absorption, by our tests."], "caution": "Some of these results are doubtful; see the notes after them.", "structure": {"cell": {"a": 8.296, "c": 23.272}, "sites": [["Ba", "3a", 0, 0, 0], ["Ti", "6c", 0, 0, 0.151], ["Ti", "6c", 0, 0, 0.3521], ["P", "18f", 0.0002, 0.2829, 0.7488], ["O", "18f", 0.0092, 0.1894, 0.0954], ["O", "18f", 0.0324, 0.8304, 0.1961], ["O", "18f", 0.0669, 0.2157, 0.3971], ["O", "18f", 0.0797, 0.2203, 0.6997]], "relaxed_in": "r²SCAN", "starting_structure": "a calculated one from the Materials Cloud three-dimensional crystals database, as copied in the data set Massive Atomic Diversity"}, "values": {"electron_mass_mₑ": 19, "electron_masses_by_direction_mₑ": {"in the ab plane": 26, "along c": 13}, "electron_density_of_states_mass_mₑ": 18, "effective_density_of_conduction_states_at_300_K_per_cm3": 1.9e+21, "conduction_bottom_at": "near k = (0, 0, 1.2)", "distance_to_the_next_conduction_band_eV": 0.0, "hole_mass_mₑ": 16, "hole_masses_by_direction_mₑ": {"in the ab plane": 18, "along c": 13}, "hole_density_of_states_mass_mₑ": 20, "effective_density_of_valence_states_at_300_K_per_cm3": 2.2e+21, "valence_top_at": "zone-boundary point k = (0, 0.5, 1)", "distance_to_the_next_valence_band_eV": 0.0}, "ground_state": {"method": "r²SCAN", "program": "dft", "energy_above_hull_meV_per_atom": 0, "magnetic_order": "none"}, "notes_on_the_results": {"on_the_method": {"known_error": "We have no test on bands as narrow as its electrons' and holes', whose masses depend strongly on the functional, and whose real carriers often hop as small polarons."}}, "run_times": {"this_property": ["r²SCAN single point with band energies, 5 runs (35 atoms, 25 k-points): from 8 s (bands at 23 k-points) to 66 s (bands at 320 k-points) on 16 vCPUs (AMD EPYC), summing to 3.2 min.", "r²SCAN single point with band energies (35 atoms, 25 k-points, bands at 2 k-points): 25 s on 4 vCPUs (Intel Xeon).", "BoltzTraP2, band interpolation and Boltzmann transport (35 atoms, 20 bands, 186 irreducible k-points): 8 s on 4 vCPUs (AMD EPYC).", "Together these used 53 vCPU-minutes."]}}